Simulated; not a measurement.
{"formula": "La2Au7Al3", "space_group": "P2/m", "property": "electric field gradients and quadrupole couplings", "method": {"name": "r²SCAN", "program": "our DFT code", "known_error": "These runs use's own PAW data, which differ from the ground state's."}, "notes": ["The gradients are for atoms at rest. Vzz is the tensor's principal value of largest size. A coupling is the size of eQVzz/h, for the isotope's tabulated quadrupole moment Q (Stone, IAEA, INDC(NDS)-0833, 2021). A site's number counts its element's sites in the structure's order.", "Spin–orbit coupling is left out, which can move the gradients at and beside Au. In our tests it moved some heavy elements' by next to nothing, and Bi's in Bi₂Se₃ by over half."], "caution": "Some of these results are doubtful; see the notes after them.", "values": {"sites": {"La": {"Vzz_1e21_V_per_m2": 10.0, "asymmetry": 0.2, "isotope": "139La", "quadrupole_coupling_size_MHz": 49.9, "highest_NQR_line_MHz": 10.7}, "Au1": {"Vzz_1e21_V_per_m2": 16.4, "asymmetry": 0.06, "Vzz_axis": "at 72° to its shortest bond (to Al)", "isotope": "197Au", "quadrupole_coupling_size_MHz": 217, "highest_NQR_line_MHz": 108}, "Au2": {"Vzz_1e21_V_per_m2": 23.6, "asymmetry": 0.36, "Vzz_axis": "at 62° to its shortest bond (to Al)", "isotope": "197Au", "quadrupole_coupling_size_MHz": 313, "highest_NQR_line_MHz": 160}, "Au3": {"Vzz_1e21_V_per_m2": 6.58, "asymmetry": 0.47, "Vzz_axis": "at 87° to its shortest bond (to Al)", "isotope": "197Au", "quadrupole_coupling_size_MHz": 87.0, "highest_NQR_line_MHz": 45.0}, "Au4": {"Vzz_1e21_V_per_m2": -14.6, "asymmetry": 0.59, "Vzz_axis": "along b", "isotope": "197Au", "quadrupole_coupling_size_MHz": 193, "highest_NQR_line_MHz": 102}, "Au5": {"Vzz_1e21_V_per_m2": 10.8, "asymmetry": 0.73, "Vzz_axis": "at 79° to its shortest bond (to Al)", "isotope": "197Au", "quadrupole_coupling_size_MHz": 143, "highest_NQR_line_MHz": 77.8}, "Al1": {"Vzz_1e21_V_per_m2": -1.11, "asymmetry": 0.99, "isotope": "27Al", "quadrupole_coupling_size_MHz": 3.92, "highest_NQR_line_MHz": 1.04}, "Al2": {"Vzz_1e21_V_per_m2": 0.63, "asymmetry": 0.99, "isotope": "27Al", "quadrupole_coupling_size_MHz": 2.22, "highest_NQR_line_MHz": 0.589}}}, "structure": {"cell": {"a": 5.796, "b": 4.481, "c": 9.337, "beta": 91.08}, "sites": [["La", "2m", 0.2324, 0, 0.7522], ["Au", "1b", 0, 0.5, 0], ["Au", "1e", 0.5, 0.5, 0], ["Au", "1f", 0, 0.5, 0.5], ["Au", "2m", 0.2605, 0, 0.1], ["Au", "2m", 0.2856, 0, 0.4112], ["Al", "1h", 0.5, 0.5, 0.5], ["Al", "2n", 0.2379, 0.5, 0.2482]], "relaxed_in": "r²SCAN", "starting_structure": "a guess, made by putting other elements into another crystal's structure, and relaxing or resizing it with learned potentials"}, "ground_state": {"method": "r²SCAN", "program": "our DFT code", "energy_above_hull_meV_per_atom": 58, "magnetic_order": "none"}, "repeats": [{"of": "a calculation of field gradients", "report": ["Electric field gradients at Au, by VASP in r²SCAN, for the crystal at rest. Vzz is the tensor's principal value of largest size, in 10²¹ V/m², and η its asymmetry. C_Q is the size of eQVzz/h, for ¹⁹⁷Au, which has spin 3/2 and Q = +547 mb. Every atom is held where it was in our DFT code's calculation of the field gradients.", "Au1: Vzz = +18.0 at 75° to its shortest bond (to Al) and η = 0.25, so ¹⁹⁷Au has C_Q = 238 MHz and its NQR line at 120 MHz.", "Au2: Vzz = +25.1 at 64° to its shortest bond (to Al) and η = 0.28, so ¹⁹⁷Au has C_Q = 332 MHz and its NQR line at 168 MHz.", "Au3: Vzz = +7.14 at 87° to its shortest bond (to Al) and η = 0.21, so ¹⁹⁷Au has C_Q = 94.4 MHz and its NQR line at 47.6 MHz.", "Au4: Vzz = −17.2 along b and η = 0.59, so ¹⁹⁷Au has C_Q = 227 MHz and its NQR line at 120 MHz.", "Au5: Vzz = +13.7 at 78° to its shortest bond (to Al) and η = 0.80, so ¹⁹⁷Au has C_Q = 181 MHz and its NQR line at 99.9 MHz.", "Of these sites Au2 counts, since its gradient is the largest.", "Vzz at other sites: La +9.43, Al1 +1.13 (with η = 0.83, so of unsure sign), Al2 +0.64 (with η = 0.83, so of unsure sign).", "Spin–orbit coupling is left out, which can move the gradients at and beside Au.", "The number of sites follows from the structure, which the repeat holds, so it isn't checked.", "In our repeats of about 150 crystals, VASP's gradients of over 10²¹ V/m² at Os to Hg differed in size from those of our DFT code by a median 19%, and were the larger four times in five."]}], "notes_on_the_results": {"notes": ["By Löwdin's projections in our DFT code, Au1's d orbitals hold 9.66 electrons, and dxy + dx²−y² − (dxz + dyz)/2 − dz² is −0.02, with z along the axis of Vzz; Au2's d orbitals hold 9.68 electrons, and dxy + dx²−y² − (dxz + dyz)/2 − dz² is −0.02, with z along the axis of Vzz; Au4's d orbitals hold 9.63 electrons, and dxy + dx²−y² − (dxz + dyz)/2 − dz² is +0.03, with z along the axis of Vzz. These counts move charge from anions to cations, so they compare only between sites with like neighbours, and to about 0.03 electron. A positive imbalance makes Vzz more positive, but uneven p orbitals, which aren't counted, often outweigh it.", "The gradient at Au1, Au2, Au3, Au4 and Au5 is less sure than the known error says. Those of linear gold(I) were 11 to 38% too small, and those of square-planar gold(III) up to 1.9 mm/s off, most of all where the measured one is near zero.", "At La, Al1 and Al2, a coarser mesh of k-points may change the gradient by up to a quarter, or by 0.04 × 10²¹ V/m² where it is small.", "Where the asymmetry is near 1, Vzz's sign and axis say little."]}, "run_times": {"this_property": ["Our DFT code, r²SCAN single point with electric field gradients (12 atoms, 792 k-points): 1.9 min on 4 vCPUs (Intel Xeon).", "Our DFT code, r²SCAN single point with electric field gradients on a coarser k-mesh as a check (12 atoms, 378 k-points): 60 s on 4 vCPUs (Intel Xeon).", "Our DFT code, r²SCAN single point (12 atoms, 378 k-points): 19 s on 16 vCPUs (AMD EPYC).", "Together these used 16 vCPU-minutes."]}}